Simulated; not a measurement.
{"formula": "Sc2Cr4Ge5", "space_group": "Ibam", "property": "relaxed structure and formation energy", "method": {"name": "r²SCAN", "program": "dft", "known_error": "On magnetic metals in our tests, it missed measured formation enthalpies by 0.08 eV per atom and volumes by 2% on average. Its competing phases and elements may have used any of our builds. Put on one zero, their energies agreed within 0.13 meV per atom in nine of ten, but about one magnetic run in fifty ended in another state."}, "notes": ["A learned potential took the relaxation's first steps, and DFT finished it. No distortion of lower symmetry was looked for, except any that an order of spins or orbitals brings, so the crystal may be unstable against one.", "In our tests the cohesive energies of 22 transition metals missed by 0.4 eV per atom on average, and a compound carries its elements' errors in proportion.", "The states at the Fermi level are averaged over about 0.1 eV.", "A label such as Cr1 counts that element's sites, in the structure's order.", "Our list of phases has no other structure of this formula, so none was compared.", "r²SCAN puts the magnetic metals Cr, Fe and Co too low in energy beside many of their compounds, so one that has been made can seem unstable, most of all where that element is among its competing phases. In our tests, the formation energies of CoSb, Co₂P, Zr₂Co, HfCo₂, FeGe, FeSi and Cr₃Si lay about 0.1 to 0.2 eV per atom above measured ones, but those of Pt's alloys with Cr or Fe (CrPt₃, FePt, FePt₃ and Fe₃Pt) lay about as far below.", "r²SCAN can give a metal moments that are too large, or that the real one lacks, and can choose the wrong order.", "r²SCAN's large moments on Cr made several metals' volumes over 5% too large in our tests."], "caution": "Some of these results are doubtful; see the notes after them.", "structure": {"cell": {"a": 7.904, "b": 16.757, "c": 5.27}, "sites": [["Sc", "8j", 0.1202, 0.1418, 0], ["Cr", "8g", 0, 0.3055, 0.25], ["Cr", "8j", 0.2477, 0.4387, 0], ["Ge", "4a", 0, 0, 0.25], ["Ge", "8j", 0.081, 0.5663, 0], ["Ge", "8j", 0.1991, 0.7923, 0]], "relaxed_in": "r²SCAN", "before_relaxation": {"source": "a guess, made by putting other elements into another crystal's structure, and relaxing or resizing it with learned potentials", "space_group": "Ibam", "cell": {"a": 7.932, "b": 16.757, "c": 5.254}, "sites": [["Sc", "8j", 0.1206, 0.1447, 0], ["Cr", "8g", 0, 0.3004, 0.25], ["Cr", "8j", 0.2446, 0.4436, 0], ["Ge", "4a", 0, 0, 0.25], ["Ge", "8j", 0.0798, 0.5724, 0], ["Ge", "8j", 0.2043, 0.7955, 0]]}}, "values": {"formation_energy_eV_per_atom": -0.365, "energy_above_hull_meV_per_atom": 8, "cohesive_energy_eV_per_atom": 4.13, "band_gap_eV": 0.0, "states_at_fermi_level_per_eV_per_atom": 0.43, "unenhanced_sommerfeld_coefficient_mJ_per_K2_per_mol_of_atoms": 1.01, "density_g_per_cm3": 6.29, "volume_Å3_per_atom": 15.86, "magnetic_order": "antiferromagnetic", "kind_of_order_is_decided_in_this_method": true, "net_moment_μB_per_formula_unit": 0.0, "dimensions_of_bonding": 3, "is_polar": false, "nearest_neighbours_Å": {"Cr–Ge": 2.49, "Sc–Ge": 2.68}, "neighbours": {"Sc": "7 Ge at 2.68 to 2.92 Å, 5 Cr (2 at 3.14, 2 at 3.19 and 1 at 3.24 Å) and 2 Sc at 3.25 Å", "Cr1": "6 Ge (2 at 2.60, 2 at 2.63 and 2 at 2.73 Å), 2 Cr at 2.64 Å and 2 Sc at 3.19 Å", "Cr2": "7 Ge (5 at 2.49 to 2.60 and 2 at 2.95 Å), 3 Sc (2 at 3.14 and 1 at 3.24 Å) and 4 Cr (2 at 3.25 and 2 at 3.34 Å)", "Ge1": "4 Cr at 2.60 Å, 2 Ge at 2.64 Å and 4 Sc at 2.88 Å", "Ge2": "6 Cr (1 at 2.51, 3 at 2.60 and 2 at 2.95 Å), 3 Ge (1 at 2.57 and 2 at 2.93 Å) and 1 Sc at 2.68 Å", "Ge3": "5 Cr (1 at 2.49, 2 at 2.63 and 2 at 2.73 Å) and 4 Sc (1 at 2.76, 1 at 2.90 and 2 at 2.92 Å)"}, "lowest_mixture_of_other_formulas": [{"formula": "ScCrGe2", "space_group": "Pbam", "share_of_atoms": 0.636, "formation_energy_eV_per_atom": -0.509, "structure_is_from": "the Materials Project"}, {"formula": "ScCr6Ge6", "space_group": "Amm2", "share_of_atoms": 0.295, "formation_energy_eV_per_atom": -0.167, "structure_is_from": "the Materials Project"}, {"formula": "Cr", "share_of_atoms": 0.068}], "energy_above_that_mixture_meV_per_atom": 8}, "notes_on_the_results": {"notes": ["The hull is built from a list of measured and predicted phases of these elements, in the same method. Most of those were relaxed by a learned potential and then loosely by DFT, which in a few left the potential's cell as it was. Where a further search of such a phase's structure and magnetic order ended lower and lowers the hull, that result counts.", "The formation energy is relative to hcp Sc (ferromagnetic in r²SCAN, unlike the real metal; the moments lower that metal by about 40 meV per Sc atom), antiferromagnetic bcc Cr and diamond Ge.", "In its magnetic order, a distortion strains the crystal by up to 0.8% and shifts atoms by up to 0.05 Å, which is averaged out in the structure that is given."]}, "run_times": {"relaxation_and_ground_state": ["The learned potential PET-OMat, first guess at the structure, which DFT may not use (22 atoms): 7 s on 4 vCPUs (AMD EPYC).", "r²SCAN single point, 2 runs (22 atoms): 45 s (120 k-points, light settings) and 85 s (36 k-points, spin-polarised) on 4 vCPUs (Intel Xeon).", "r²SCAN single point, 73 runs (spin-polarised): from 11 s (22 atoms, 120 k-points, light settings) to 2.9 min (44 atoms, 64 k-points, light settings) on 16 vCPUs, summing to 67 min.", "r²SCAN relaxation, 10 runs (spin-polarised): from 48 s (22 atoms, 120 k-points, 6 steps) to 11 min (44 atoms, 60 k-points, 7 steps) on 16 vCPUs, summing to 29 min.", "r²SCAN single point with band energies (44 atoms, 140 k-points, bands at 122 k-points, spin-polarised): 4.7 min on 16 vCPUs (Intel Xeon).", "Together these used 27 vCPU-hours."]}}